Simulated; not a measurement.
{"formula": "Sc6RuIr5", "space_group": "Cmmm", "property": "plasma frequency and Fermi velocity", "method": {"name": "r²SCAN", "program": "The DFT code and BoltzTraP2 26.3.1", "known_error": "In our tests on 28 metals, its plasma frequencies missed the measured ones by 13% in the median and were mostly too high, most of all in the magnets Fe and FeSn, at 1.7 and 2.6 times the measured."}, "notes": ["BoltzTraP2 interpolated the bands from 478 irreducible k-points. The sums over the Fermi surface are at 300 K, without spin–orbit coupling. The plasma frequency is Drude's, unscreened. All electrons are taken to have one mean free path λ, which isn't calculated. Correlations that make electrons heavier are left out."], "structure": {"cell": {"a": 4.536, "b": 13.605, "c": 6.408}, "sites": [["Sc", "4k", 0, 0, 0.2476], ["Sc", "8n", 0, 0.3344, 0.2484], ["Ru", "2b", 0.5, 0, 0], ["Ir", "2c", 0.5, 0, 0.5], ["Ir", "4i", 0, 0.1667, 0], ["Ir", "4j", 0, 0.167, 0.5]], "relaxed_in": "r²SCAN", "starting_structure": "a calculated one from the Alexandria database"}, "values": {"plasma_frequency_eV": 4.71, "rms_fermi_velocity_1e5_m_per_s": 8.2, "resistivity_times_mean_free_path_1e-16_ohm_m2": 19.0, "lowest_plasma_frequency_eV": 4.67, "highest_plasma_frequency_eV": 4.75, "resistivity_times_mean_free_path_along_best_axis_1e-16_ohm_m2": 18.4, "resistivity_times_mean_free_path_along_worst_axis_1e-16_ohm_m2": 19.5}, "ground_state": {"method": "r²SCAN", "program": "dft", "energy_above_hull_meV_per_atom": 0, "magnetic_order": "none"}, "notes_on_the_results": {"notes": ["The plasma frequency is 4.75 eV along c, 4.71 along a and 4.67 along b, with a root mean square of 4.71. On their own k-mesh, these sums have 0.21 states per eV and atom at the Fermi level.", "The resistivity times λ is 18.4 × 10⁻¹⁶ Ω m² along c, 19.2 along a and 19.5 along b, with a harmonic mean of 19.0."]}, "run_times": {"this_property": ["r²SCAN single point with band energies, 5 runs (12 atoms, 216 k-points): from 9 s (bands at 80 k-points) to 19 s (bands at 478 k-points) on 16 vCPUs (AMD EPYC), summing to 79 s.", "BoltzTraP2, band interpolation and Boltzmann transport, 3 runs (12 atoms, 5 bands): from 9 s (80 irreducible k-points) to 13 s (478 irreducible k-points) on 4 vCPUs (AMD EPYC), summing to 34 s.", "Together these used 23 vCPU-minutes."]}}